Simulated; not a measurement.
{"step": "CHCHCCHCHCHC* → CCHCHCHC* + C2H2*", "face": "Rh(100)", "about": "Part of a network of reactions for the thermal atomic layer deposition of Rh on itself. The slab was cut from the crystal at rev-vdW-DF2's lattice (a = 3.811 Å), and is 7.6 Å thick, with its lowest 60% of atoms held. In rev-vdW-DF2 its surface energy is 14% above that of the lowest face that was tried, (111). In rev-vdW-DF2's tests of this slab with Cl, CO and an adatom, a finer k-mesh than the energies' moved an energy of adsorption by up to 0.01 eV (0.6%), a wider cell (where the site was the same) by 0.007 eV (0.4%), and more held layers by 0.02 eV (1.1%), where the percentages are of those energies' mean size.", "method": "Plane-wave PAW DFT in our DFT code. rev-vdW-DF2 made the structures and vibrations, from starts that learned potentials proposed, and r²SCAN+rVV10, optB88-vdW and RPBE are single points on those structures. optB88-vdW is close kin to rev-vdW-DF2, so their agreement shows little, and RPBE has no dispersion, so it binds large fragments too weakly. A star marks what is adsorbed. Each fragment is alone in its cell on a clean face, where a film that grows is crowded and rough. Energies are electronic, with no zero-point energy unless they say so. The slab is Rh80, with its lowest 48 atoms held, in a cell of 1.16 nm² by 25 Å, with a dipole correction. Its k-mesh is 2×2 shifted for structures and 3×3 for energies, which are extrapolated from a Gaussian smearing of 0.2 eV. Each energy had a search for lower electronic states. rev-vdW-DF2's also tested for a magnet, and the other methods have spin only where it found one. Wavenumbers are with the slab held still, so by the reduced mass the stretch of a bond to one of its atoms is too low, by up to about half where that atom is much the lighter. Reactants and products are each at their lowest found, and apart, from runs that aren't among those timed here. Atoms count as bonded within 1.22 times the sum of their covalent radii plus 0.1 Å, and hollows of different stacking aren't told apart.", "search": "The learned potential PET-MAD began 18 scans and 40 guesses with the bonds half made, and refined the lowest, which it also tried at 24 other places. Another learned potential climbed from 32 copies of the lowest tops. DFT tried 3 of the lowest paths, and a lower one may exist. Moves between sites and conformers are taken to be faster than the step. One calculator jumped between all these structures, which is the likely cause of any warning on its trajectory's energy.", "known_errors": ["Against 15 barriers of small molecules on Ru, Rh, Ir and NiAl, derived from measurements (three are those of functionals that match molecular beams, one of them RPBE), the mean absolute error was 0.41 eV (46% of the mean size) in rev-vdW-DF2, 0.50 (55%) in r²SCAN+rVV10, 0.35 (39%) in optB88-vdW and 0.16 (18%) in RPBE. On average rev-vdW-DF2 put the 7 from the gas 0.56 eV (77%) too low, the 5 splittings on the surface 0.29 eV (31%) too low and the 3 recombinations 0.28 eV (22%) too high. In rev-vdW-DF2, 29 differences between them of over 0.2 eV (0.87 on average) were 58% off, and 86% had the right sign. So rev-vdW-DF2 missed our pass mark (0.2 eV and 25%, with differences under 50% off and 85% right in sign). RPBE met it. Trends between faces are barely tested. No measured case had a halogen, a precursor or a large ligand, or was on Mo or a silicide.", "A random 162 steps were searched again on PET-MAD alone, about three times as hard and from another seed. In rev-vdW-DF2 its top was over 0.1 eV lower (about 14% of a typical barrier) in 24, and that much higher in 11. Only 10 of the lower ones were converged saddles that lead to the products, and those were at most 0.5 eV lower.", "As a test of the program alone, VASP made r²SCAN+rVV10 single points on the same structures for 1099 steps of smaller fragments without spin. Its barriers differed from our DFT code's by a mean 0.004 eV (0.6% of their mean size), and by at most 0.03."], "outcome": "The top is a saddle that was converged on DFT's forces, with a negative curvature along its mode. DFT relaxations from its two sides gave the structures before and after it. Those could stop at 0.05 eV/Å, so either may be a shelf and no true minimum.", "top_above_the_reactants_eV": {"rev-vdW-DF2": 1.15, "r²SCAN+rVV10": 1.15, "optB88-vdW": 1.17, "RPBE": 1.14, "range": "0.03 eV, 3% of their mean size (0.02 eV without RPBE)"}, "reaction_energy_eV": {"rev-vdW-DF2": -0.16, "r²SCAN+rVV10": -0.28, "optB88-vdW": -0.13, "RPBE": -0.19, "range": "0.15 eV, 79% of their mean size (0.15 eV without RPBE)", "signs": "agree"}, "rates": {"about": "By transition-state theory, at kT/h over the highest in free energy of the top and the two sides, with no tunnelling, diffusion or count of equivalent paths. Where two fragments meet, a constant is per site, and is to be multiplied by both coverages. The adsorbate's atoms vibrate harmonically on a rigid slab, with imaginary modes and those under 50 cm⁻¹ raised to that, which understates the entropy of what is loosely bound.", "°C": [200, 300, 400], "forward": {"rev-vdW-DF2_zero_point_change_to_the_top_eV": -0.08, "rev-vdW-DF2_prefactor_over_the_top_at_300_°C_per_s": "1.1e+13", "log10_rate_constant_per_s": {"rev-vdW-DF2": [1.5, 3.5, 5.0], "r²SCAN+rVV10": [1.5, 3.6, 5.0], "optB88-vdW": [1.3, 3.4, 4.9], "RPBE": [1.6, 3.7, 5.1], "range": [0.3, 0.3, 0.2], "range_without_RPBE": [0.2, 0.2, 0.1]}}, "backward": {"rev-vdW-DF2_zero_point_change_to_the_top_eV": 0.02, "rev-vdW-DF2_prefactor_over_the_top_at_300_°C_per_s": "2.6e+12", "log10_rate_constant_per_s": {"rev-vdW-DF2": [-1.8, 0.7, 2.4], "r²SCAN+rVV10": [-3.0, -0.3, 1.6], "optB88-vdW": [-1.6, 0.9, 2.6], "RPBE": [-2.0, 0.5, 2.3], "range": [1.4, 1.2, 1.0], "range_without_RPBE": [1.4, 1.2, 1.0]}}}, "in_rev-vdW-DF2": {"apart": {"CHCHCCHCHCHC*": "C to 4 Rh; C to 1 Rh (×4); C to 2 Rh (×2)", "C2H2*": "C to 2 Rh (×2)", "CCHCHCHC*": "C to 4 Rh (×2); C to 2 Rh (×2); C to 1 Rh"}, "along_the_path": {"before": {"eV_against_the_top_on_the_structures_mesh": -1.12, "parting_C8–C9_Å": 1.43, "bonded": "C to 4 Rh; C to 1 Rh (×4); C to 2 Rh (×2)"}, "top": {"eV_against_the_top_on_the_structures_mesh": 0.0, "parting_C8–C9_Å": 2.0, "bonded": "C to 4 Rh; C to 1 Rh (×3); C to 2 Rh (×3)"}, "after": {"eV_against_the_top_on_the_structures_mesh": -0.85, "parting_C8–C9_Å": 2.98, "bonded": "C to 3 Rh; C to 1 Rh (×3); C to 4 Rh; C to 2 Rh (×2)"}}, "at_the_top": {"bonds_to_the_slab_Å": {"C1–Rh(s)": [2.03, 2.04, 2.24, 2.25], "C2–Rh(s)": [2.22], "C4–Rh(s)": [2.23], "C6–Rh(s)": [2.49], "C8–Rh(s)": [1.94, 1.94], "C9–Rh(s)": [2.09, 2.26], "C11–Rh(s)": [2.01, 2.12]}, "own_bonds_Å": {"C1–C2": 1.43, "C2–C4": 1.44, "C4–C6": 1.45, "C6–C8": 1.42, "C9–C11": 1.41}, "bader_charge_e": -0.9, "bader_charges_e": {"C1": -0.38, "C2": -0.06, "C4": -0.07, "C6": -0.07, "C8": -0.22, "C9": -0.19, "C11": -0.21}, "work_function_eV": {"clean": 5.37, "with_it": 4.53}, "d_band_centre_of_the_bonded_atoms_when_clean_eV": -1.69, "largest_move_of_a_slab_atom_Å": 0.25, "wavenumbers_cm-1": "455i 151 174 237 261 300 314 334 395 419 444 462 482 546 608 695 711 785 813 834 897 934 993 1090 1129 1157 1172 1197 1295 1363 1380 2962 3001 3010 3014 3067", "structure_Å": "C1 0.00 0.00 1.04; C2 -0.93 0.35 2.06; H3 -1.50 -0.42 2.58; C4 -1.28 1.72 2.35; H5 -2.14 1.87 3.00; C6 -0.46 2.88 2.09; H7 -0.63 3.78 2.70; C8 0.72 2.76 1.31; C9 2.48 3.60 1.70; H10 2.35 4.20 2.61; C11 3.55 2.68 1.59; H12 4.20 2.51 2.46; Rh(s) -1.44 -1.38 0.01; Rh(s) -1.59 1.32 0.18; Rh(s) 1.24 -1.32 0.09; Rh(s) 1.23 1.32 0.11; Rh(s) -1.40 4.03 0.09; Rh(s) 1.28 4.15 0.08; Rh(s) 4.01 4.13 0.12; Rh(s) 3.89 1.38 0.10"}}, "run_times": ["a search for a fragment's poses with the learned potential PET-MAD (92 atoms): 1,026 s on 16 vCPUs (AMD EPYC).", "a search for a step's saddles with the learned potential PET-MAD (92 atoms): 1,120 s on 16 vCPUs (Intel Xeon).", "rev-vdW-DF2 search for a saddle and its ends in our DFT code, with the learned potential PET-MAD choosing the steps, 2 runs (92 atoms): 1,090 to 1,553 s each on 16 vCPUs (AMD EPYC, Intel Xeon).", "rev-vdW-DF2 relaxation of a slab in our DFT code (80 atoms): 67 s on 16 vCPUs (Intel Xeon).", "rev-vdW-DF2 single point on a slab in our DFT code, with a search for lower electronic states, 3 runs (80 to 92 atoms): 36 to 509 s each on 16 vCPUs (AMD EPYC).", "r²SCAN+rVV10 single point on a slab in our DFT code, with a search for lower electronic states, 2 runs (80 to 92 atoms): 157 to 218 s each on 16 vCPUs (AMD EPYC).", "optB88-vdW single point on a slab in our DFT code, with a search for lower electronic states, 2 runs (80 to 92 atoms): 76 to 129 s each on 16 vCPUs (AMD EPYC, Intel Xeon).", "RPBE single point on a slab in our DFT code, with a search for lower electronic states, 2 runs (80 to 92 atoms): 153 to 162 s each on 16 vCPUs (Intel Xeon).", "searches for saddles and their ends with a learned potential, and not DFT (92 atoms): 25 s on one shared H100.", "rev-vdW-DF2 force constants of an adsorbate by finite differences in our DFT code, 2 runs (92 atoms): 801 to 853 s each on 16 vCPUs (AMD EPYC)."]}